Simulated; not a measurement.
{"formula": "TlIn5S7", "space_group": "P2_1/m", "property": "refractive index and optical absorption", "method": {"name": "r²SCAN by independent particles, moved to HSE06's gap, without excitons, local fields, phonons or spin–orbit coupling", "program": "dft", "known_error": "In our tests on 54 crystals with direct gaps over 1.2 eV, it missed the refractive index measured below the gap by 3% on average, while Abbe numbers were about a quarter too high, and absorption near the edge was often only half the measured."}, "notes": ["If p, d or f levels of Tl form a band edge, spin–orbit coupling mixes them, which can brighten a weak or forbidden transition, though not one that parity forbids, and can shrink the spread between polarisations.", "The onsets share the error of HSE06's gap. In our tests on 150 semiconductors to which it gave 1 to 4 eV, HSE06 missed the measured gap by 0.3 eV on average, and was up to about 1 eV too narrow in ionic ones.", "Coordinates of k are in the reciprocal axes of the conventional cell."], "caution": "Some of these results are doubtful; see the notes after them.", "values": {"refractive_index_at_long_wavelengths": 2.76, "electronic_permittivity": 7.63, "refractive_index_at_589_nm": 3.05, "refractive_index_at_589_nm_by_polarisation": {"along b": 3.01, "at 43° from c": 3.03, "at 30° from a": 3.11}, "birefringence_at_long_wavelengths": 0.055, "birefringence_at_589_nm": 0.101, "abbe_number": null, "onset_of_direct_absorption_at_1_per_μm_eV": 1.9, "onset_above_band_gap_eV": 0.56, "onset_of_direct_absorption_at_10_per_μm_eV": 2.86, "direct_absorption_at_589_nm_per_μm": 0.96, "efficiency_of_an_ideal_solar_cell_0.5_μm_thick_by_direct_absorption_percent": 17.3}, "structure": {"cell": {"a": 9.16, "b": 3.91, "c": 17.581, "beta": 102.28}, "sites": [["Tl", "2e", 0.0254, 0.25, 0.2244], ["In", "2e", 0.1719, 0.25, 0.0322], ["In", "2e", 0.433, 0.25, 0.3804], ["In", "2e", 0.4742, 0.25, 0.8984], ["In", "2e", 0.6806, 0.25, 0.3123], ["In", "2e", 0.8551, 0.25, 0.5454], ["S", "2e", 0.2642, 0.25, 0.7704], ["S", "2e", 0.335, 0.25, 0.5052], ["S", "2e", 0.386, 0.25, 0.1496], ["S", "2e", 0.6695, 0.25, 0.0332], ["S", "2e", 0.7444, 0.25, 0.6707], ["S", "2e", 0.9421, 0.25, 0.4108], ["S", "2e", 0.9639, 0.25, 0.9122]], "relaxed_in": "r²SCAN", "starting_structure": "a measured one from the Crystallography Open Database"}, "ground_state": {"method": "r²SCAN", "program": "dft", "energy_above_hull_meV_per_atom": 0, "magnetic_order": "none"}, "notes_on_the_results": {"notes": ["Every transition is moved up by 0.37 eV, which makes the least direct gap 1.34 eV, as in HSE06. That is also its band gap.", "The transition across r²SCAN's least direct gap, at the zone-boundary point k = (0, 0, 0.5), is forbidden or nearly so: its Kane energy 2|p|²/m is under 0.01 eV. The first transition at that point whose mean Kane energy is 1 eV or more lies 1.43 eV higher.", "Direct absorption that is under 1 per μm, but can still matter in a thick piece, begins at the least direct gap of 1.34 eV.", "Some polarisation reaches 1 per μm at 1.62 eV, and at 2.48 eV all of them do, a spread of 0.86 eV. The first polarisation lies at 35° from a and the last along b, 90° apart. In between, the strongest absorption falls back to 1.7 per μm, at 2.12 eV.", "Up to 8 eV, the mean ε₂, smoothed, has a peak of 11 at 4.7 eV.", "Light of 589 nm lies above the direct gap, so the index there is the real part of a complex one, which we haven't tested and which can change fast with the wavelength. The mean index rises by 0.2765 from 656 to 486 nm, for an Abbe number of 7.4, which doesn't count, since the crystal absorbs at or near those wavelengths.", "Sunlight (AM1.5G) offers 35.1 mA/cm² above the band gap of 1.34 eV, of which a film 500 nm thick on a mirror, with no reflection at its front, absorbs 18.4. With only the radiative loss of a perfect absorber with that gap, a film's efficiency would be 17.3%.", "The remaining notes are on the crystal's structure and ground state.", "Without spin–orbit coupling, a narrow gap in r²SCAN of a compound of Sb, Te, Hg or Tl can be too wide as well as too narrow."]}, "run_times": {"this_property": ["HSE06 single point with band energies (26 atoms, 30 k-points, bands at 4 k-points): 55 s on 32 vCPUs (AMD EPYC).", "r²SCAN single point with independent-particle optics, 2 runs (26 atoms, 60 k-points): 29 s (1 k-point for the optics, 38 empty bands) and 11 min (113 empty bands) on 16 vCPUs (AMD EPYC).", "Together these used 3.5 vCPU-hours."]}}